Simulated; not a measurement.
{"formula": "K3Ag3As2", "space_group": "R-3m", "property": "phonon spectrum", "method": {"name": "harmonic phonons by finite displacements in r²SCAN+rVV10", "program": "The DFT code for the forces and phonopy 4.13 for the interpolation, with our own scripts for the force constants and sums", "known_error": "In our tests of r²SCAN on insulators without moments, the highest optical frequency at Γ, without any longitudinal shift, was typically 1.3% from the measured one (91 crystals) and the entropy at 298 K 1.2% (62), with nine in ten within about 6 and 4%, but one soft polar mode was 30% too low."}, "notes": ["The force constants are from frozen waves at 4 distinct wavevectors, on a superlattice that is at least 11 Å across.", "The LO–TO splitting is from Born charges and ε∞ found by perturbation theory with r²SCAN.", "The optical frequencies at Γ are without the shift of the longitudinal modes.", "The sums over the modes are given whether or not the crystal survives to each temperature, and leave out anharmonicity and thermal expansion.", "An instability between the calculated wavevectors could be missed, as could a weak one to a uniform strain.", "The Debye temperature is that of a Debye spectrum with the same mean frequency, and can lie far from the usual one, which rests on the sound waves.", "The dispersion's lines are in the reciprocal axes of the conventional cell, and run from Γ up to the wave that doubles the primitive cell. A point with * is interpolated, which is least sure for the lowest branches, and can make a real mode imaginary. At ζ = 0 the longitudinal modes have their shift for that direction.", "Wavevectors q are in the reciprocal axes of the conventional cell.", "The remaining notes are on the crystal's structure and ground state.", "The gap in r²SCAN+rVV10 is typically 20 to 30% too narrow, by our tests."], "values": {"has_imaginary_modes": false, "highest_frequency_cm-1": 252, "optical_frequencies_at_gamma_cm-1": [65, 65, 72, 75, 77, 77, 98, 98, 102, 102, 108, 120, 129, 129, 131, 146, 146, 189, 189, 198, 242], "highest_longitudinal_frequency_at_gamma_cm-1": 252, "frequencies_at_zone_boundary_cm-1": {"q = (0, 0, 3/2)": [29, 29, 54, 66, 66, 67, 67, 72, 87, 98, 98, 108, 108, 110, 124, 126, 127, 127, 145, 145, 190, 190, 204, 251], "q = (0, 1/2, 1)": [42, 44, 53, 59, 64, 66, 69, 75, 81, 81, 82, 102, 115, 118, 119, 121, 131, 141, 151, 158, 165, 188, 220, 233], "q = (1/2, 0, 1/2)": [44, 50, 56, 62, 63, 70, 70, 75, 79, 84, 84, 102, 108, 111, 123, 130, 130, 135, 147, 157, 167, 189, 220, 236]}, "dispersion_cm-1": {"(ζ, 0, 0)": {"ζ = 0": [0, 0, 0, 65, 65, 72, 75, 77, 85, 98, 99, 102, 102, 108, 120, 129, 130, 131, 146, 146, 189, 198, 201, 242], "ζ = 3/8*": [37, 41, 62, 62, 63, 65, 69, 75, 77, 87, 88, 102, 112, 116, 123, 124, 130, 134, 149, 151, 173, 189, 219, 236], "ζ = 3/4*": [35, 39, 49, 64, 64, 70, 70, 72, 77, 90, 92, 106, 111, 114, 118, 127, 129, 137, 145, 148, 184, 189, 208, 244], "ζ = 9/8*": [21, 32, 45, 65, 65, 70, 72, 73, 82, 95, 95, 106, 106, 114, 117, 127, 129, 135, 146, 148, 189, 190, 202, 248], "ζ = 3/2": [42, 44, 53, 59, 64, 66, 69, 75, 81, 81, 82, 102, 115, 118, 119, 121, 131, 141, 151, 158, 165, 188, 220, 233]}, "(ζ, ζ, 0)": {"ζ = 0": [0, 0, 0, 65, 65, 72, 75, 77, 85, 98, 99, 102, 102, 108, 120, 129, 130, 131, 146, 146, 189, 198, 201, 242], "ζ = 1/6*": [22, 38, 54, 64, 64, 65, 73, 74, 76, 89, 90, 104, 111, 117, 122, 123, 130, 133, 148, 148, 180, 188, 216, 238], "ζ = 1/4*": [32, 53, 58, 62, 65, 66, 72, 72, 79, 81, 88, 98, 110, 121, 123, 123, 134, 134, 145, 154, 170, 187, 222, 234], "ζ = 1/3*": [42, 49, 60, 64, 66, 69, 69, 72, 74, 81, 91, 92, 111, 122, 122, 124, 136, 138, 140, 161, 163, 186, 228, 228], "ζ = 1/2": [42, 44, 53, 59, 64, 66, 69, 75, 81, 81, 82, 102, 115, 118, 119, 121, 131, 141, 151, 158, 165, 188, 220, 233]}, "(0, 0, ζ)": {"ζ = 0": [0, 0, 0, 65, 65, 72, 77, 77, 86, 98, 98, 102, 102, 108, 129, 129, 131, 138, 146, 146, 189, 189, 198, 252], "ζ = 3/8*": [11, 11, 20, 65, 65, 72, 75, 75, 86, 98, 98, 104, 104, 109, 126, 128, 128, 140, 146, 146, 189, 189, 199, 252], "ζ = 3/4*": [20, 20, 38, 65, 65, 71, 71, 72, 87, 98, 98, 106, 106, 111, 118, 127, 127, 139, 146, 146, 189, 189, 201, 252], "ζ = 9/8*": [26, 26, 50, 65, 65, 68, 68, 72, 87, 98, 98, 108, 108, 112, 117, 127, 127, 134, 145, 145, 189, 189, 203, 251], "ζ = 3/2": [29, 29, 54, 66, 66, 67, 67, 72, 87, 98, 98, 108, 108, 110, 124, 126, 127, 127, 145, 145, 190, 190, 204, 251]}}, "density_of_states": {"bin_width_cm-1": 20, "percent_of_modes": [0, 4, 8, 25, 10, 12, 16, 8, 3, 6, 3, 4, 1]}, "mean_frequency_cm-1": 112, "mean_frequency_by_element_cm-1": {"K": 105, "Ag": 98, "As": 141}, "debye_temperature_of_the_mean_frequency_K": 214, "widest_gap_cm-1": 0, "zero_point_energy_meV_per_atom": 20.7, "vibrational_free_energy_meV_per_atom": {"50 K": 19, "100 K": 12, "200 K": -16, "298 K": -56, "600 K": -223, "1000 K": -504}, "vibrational_entropy_J_per_K_mol_atoms": {"50 K": 7.7, "100 K": 19.0, "200 K": 34.2, "298 K": 43.8, "600 K": 60.9, "1000 K": 73.6}, "isochoric_heat_capacity_J_per_K_mol_atoms": {"50 K": 12.4, "100 K": 19.8, "200 K": 23.4, "298 K": 24.2, "600 K": 24.8, "1000 K": 24.9}, "isochoric_specific_heat_at_298_K_J_per_g_K": 0.328, "mean_on_site_force_constant_N_per_m": {"K": 28, "Ag": 82, "As": 104}, "rms_displacement_along_one_axis_at_298_K_Å": {"K": 0.165, "Ag": 0.132, "As": 0.125}, "rms_displacement_along_one_axis_at_0_K_Å": {"K": 0.068, "Ag": 0.046, "As": 0.047}, "rms_displacement_by_axis_at_298_K_Å": {"K": {"c": 0.166, "perpendicular to c": 0.164}, "Ag": {"c": 0.14, "perpendicular to c": 0.127}, "As": {"c": 0.112, "perpendicular to c": 0.131}}}, "structure": {"cell": {"a": 5.909, "c": 21.313}, "sites": [["K", "3a", 0, 0, 0], ["K", "6c", 0, 0, 0.4089], ["Ag", "9d", 0.5, 0, 0.5], ["As", "6c", 0, 0, 0.2557]], "relaxed_in": "r²SCAN+rVV10", "starting_structure": "a measured one from the Crystallography Open Database"}, "ground_state": {"method": "r²SCAN+rVV10", "program": "dft", "energy_above_hull_meV_per_atom": 0, "magnetic_order": "none"}, "notes_on_the_results": {"notes": ["The zone's boundary is listed only where a wave doubles the cell. The softest mode there has 66% of its kinetic energy on Ag and 25% on As, and moves the atoms mostly perpendicular to c. Ag moves furthest.", "The spectrum has no gap wider than 6 cm⁻¹."]}, "run_times": {"this_property": ["r²SCAN+rVV10 single point (8 atoms, 128 k-points): 13 s on 4 vCPUs (AMD EPYC).", "r²SCAN+rVV10 single point, 31 runs: from 8 s (8 atoms, 128 k-points) to 28 s (16 atoms, 64 k-points) on 16 vCPUs (AMD EPYC), summing to 7.5 min.", "r²SCAN DFPT permittivity and Born charges with their ground state (8 atoms, 128 k-points, further k-points of its own for the field's response): 22 s on 16 vCPUs (AMD EPYC).", "phonopy, phonon spectrum and thermal properties from given force constants (8 atoms): 2 s on 4 vCPUs (Intel Xeon).", "phonopy, phonon density of states from given force constants (8 atoms): 2 s on 4 vCPUs (Intel Xeon).", "phonopy, phonon dispersion from given force constants (8 atoms): 1 s on 4 vCPUs (Intel Xeon).", "Together these used 2.1 vCPU-hours."]}}